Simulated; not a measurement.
{"formula": "TaNb5Ru6", "space_group": "Cmmm", "property": "plasma frequency and Fermi velocity", "method": {"name": "r²SCAN", "program": "The DFT code and BoltzTraP2 26.3.1", "known_error": "In our tests on 28 metals, its plasma frequencies missed the measured ones by 13% in the median and were mostly too high, most of all in the magnets Fe and FeSn, at 1.7 and 2.6 times the measured."}, "notes": ["BoltzTraP2 interpolated the bands from 9504 irreducible k-points. The sums over the Fermi surface are at 300 K, without spin–orbit coupling. The plasma frequency is Drude's, unscreened. All electrons are taken to have one mean free path λ, which isn't calculated. Correlations that make electrons heavier are left out."], "caution": "The crystal's structure or ground state is in some doubt; see the notes after the results.", "values": {"plasma_frequency_eV": 5.25, "rms_fermi_velocity_1e5_m_per_s": 4.37, "resistivity_times_mean_free_path_1e-16_ohm_m2": 8.61, "lowest_plasma_frequency_eV": 4.94, "highest_plasma_frequency_eV": 5.5, "resistivity_times_mean_free_path_along_best_axis_1e-16_ohm_m2": 8.23, "resistivity_times_mean_free_path_along_worst_axis_1e-16_ohm_m2": 9.16}, "structure": {"cell": {"a": 4.313, "b": 12.941, "c": 6.816}, "sites": [["Ta", "2a", 0, 0, 0], ["Nb", "2d", 0, 0, 0.5], ["Nb", "4i", 0, 0.3332, 0], ["Nb", "4j", 0, 0.3335, 0.5], ["Ru", "4l", 0, 0.5, 0.2305], ["Ru", "8n", 0, 0.1663, 0.232]], "relaxed_in": "r²SCAN", "starting_structure": "a calculated one from the Alexandria database"}, "ground_state": {"method": "r²SCAN", "program": "dft", "energy_above_hull_meV_per_atom": 68, "magnetic_order": "none"}, "notes_on_the_results": {"notes": ["The plasma frequency is 5.50 eV along a, 5.31 along b and 4.94 along c, with a root mean square of 5.25. On their own k-mesh, these sums have 0.88 states per eV and atom at the Fermi level.", "The resistivity times λ is 8.23 × 10⁻¹⁶ Ω m² along a, 8.50 along c and 9.16 along b, with a harmonic mean of 8.61.", "The remaining notes are on the crystal's structure and ground state.", "Started from a learned potential's guess instead, DFT relaxes the crystal into another form, with space group Cmmm and 15.83 Å³ per atom, which is 4 meV per atom lower.", "The crystal lies 68 meV per atom above another structure of this formula, one built by analogy with a form of Nb₅Ru₆Ge, in space group Immm."]}, "run_times": {"this_property": ["r²SCAN single point with band energies, 25 runs (12 atoms, 216 k-points): from 21 s (bands at 83 k-points) to 55 s (bands at 864 k-points) on 16 vCPUs (Intel Xeon), summing to 14 min.", "BoltzTraP2, band interpolation and Boltzmann transport, 4 runs (12 atoms, 11 bands): from 5 s (83 irreducible k-points) to 18 s (1,222 irreducible k-points) on 4 vCPUs (AMD EPYC), summing to 35 s.", "BoltzTraP2, band interpolation and Boltzmann transport, 2 runs (12 atoms, 11 bands): 58 s (3,210 irreducible k-points) and 6.1 min (9,504 irreducible k-points) on 32 vCPUs (AMD EPYC).", "Together these used 7.5 vCPU-hours."]}}